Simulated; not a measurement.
{"formula": "Na3Tl2RuO6", "space_group": "C2/m", "property": "Bader charges", "method": {"name": "r²SCAN, with Bader's analysis of the density", "program": "our DFT code", "known_error": "In our tests on over 100 crystals, our DFT code's and VASP's mean charges of an element differed by 0.01 e in the median, and by about 0.3 e at most, in perchlorates, where our DFT code's match a calculation with all the electrons."}, "notes": ["A Bader charge is not an oxidation state: in a salt it's usually smaller, and in an alloy it also counts how the atoms share the space.", "Our own script averages the atoms' charges, and gives any maximum of the density on a bond between two like atoms of a non-metal or metalloid to those atoms.", "Electrons between the atoms, as in an electride, count as an atom's unless the density has a maximum there.", "The values leave out spin–orbit coupling.", "The remaining notes are on the crystal's structure and ground state.", "Without a U, r²SCAN can turn an insulating oxide or halide with moments into a metal.", "The magnetic orders were compared without spin–orbit coupling, which is strong on Ru, and can change which is lowest.", "r²SCAN can give a metal moments that are too large, or that the real one lacks, and can choose the wrong order."], "values": {"mean_charges_e": {"Na": 0.87, "Tl": 1.23, "Ru": 1.78, "O": -1.14}, "mean_basin_volumes_Å3": {"Na": 8.2, "Tl": 18.4, "Ru": 10.9, "O": 14.0}}, "structure": {"cell": {"a": 5.847, "b": 10.108, "c": 5.653, "beta": 110.67}, "sites": [["Na", "2a", 0, 0, 0], ["Na", "4g", 0, 0.3394, 0], ["Tl", "4h", 0, 0.1676, 0.5], ["Ru", "2d", 0, 0.5, 0.5], ["O", "4i", 0.2836, 0, 0.7055], ["O", "8j", 0.2134, 0.357, 0.716]], "relaxed_in": "r²SCAN", "starting_structure": "a calculated one from the Alexandria database"}, "ground_state": {"method": "r²SCAN", "program": "our DFT code", "energy_above_hull_meV_per_atom": 43, "magnetic_order": "ferromagnetic"}, "run_times": {"this_property": ["Our DFT code, r²SCAN single point with Bader charges (12 atoms, 600 k-points, spin-polarised): 46 s on 16 vCPUs (Intel Xeon)."]}}